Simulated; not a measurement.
{"formula": "Cu5PS4Cl2", "space_group": "Amm2", "property": "electric field gradients and quadrupole couplings", "method": {"name": "r²SCAN", "program": "dft", "known_error": "In our tests on 74 crystals, 83 quadrupole couplings of various elements lay typically 10% from the measured ones, and within 25% four times in five, though small ones can be far off."}, "notes": ["The gradients are for atoms at rest. Vzz is the tensor's principal value of largest size. A coupling is the size of eQVzz/h, for the isotope's tabulated quadrupole moment Q (Stone, IAEA, INDC(NDS)-0833, 2021). A site's number counts its element's sites in the structure's order.", "The remaining notes are on the crystal's structure and ground state.", "r²SCAN binds monovalent Cu in halides too weakly against divalent Cu and the metal, by 0.3 to 0.5 eV for each Cu atom in our tests against measurement. So it makes the real CuCl, CuBr and CuI unstable, and halides with less Cu too stable.", "r²SCAN puts Cu's and Ag's filled d levels too high, so such a compound's gap is typically 0.6 to 1.1 eV too narrow, and can close."], "caution": "Some of these results are doubtful; see the notes after them.", "values": {"sites": {"Cu1": {"Vzz_1e21_V_per_m2": 1.33, "asymmetry": 0.8, "Vzz_axis": "along a", "isotope": "63Cu", "quadrupole_coupling_size_MHz": 7.08, "highest_NQR_line_MHz": 3.9}, "Cu2": {"Vzz_1e21_V_per_m2": 2.19, "asymmetry": 0.69, "Vzz_axis": "at 63° to its shortest bond (to S)", "isotope": "63Cu", "quadrupole_coupling_size_MHz": 11.6, "highest_NQR_line_MHz": 6.26}, "P": {"Vzz_1e21_V_per_m2": 0.57, "asymmetry": 0.28}, "S1": {"Vzz_1e21_V_per_m2": 15.8, "asymmetry": 0.19, "isotope": "33S", "quadrupole_coupling_size_MHz": 26.5, "highest_NQR_line_MHz": 13.3}, "S2": {"Vzz_1e21_V_per_m2": 17.4, "asymmetry": 0.29, "isotope": "33S", "quadrupole_coupling_size_MHz": 29.3, "highest_NQR_line_MHz": 14.8}, "Cl": {"Vzz_1e21_V_per_m2": -8.92, "asymmetry": 0.3, "isotope": "35Cl", "quadrupole_coupling_size_MHz": 17.6, "highest_NQR_line_MHz": 8.94}}}, "structure": {"cell": {"a": 6.869, "b": 10.42, "c": 5.725}, "sites": [["Cu", "2a", 0, 0, 0], ["Cu", "8f", 0.301, 0.1664, 0.5003], ["P", "2b", 0.5, 0, 0.9529], ["S", "4c", 0.2522, 0, 0.7459], ["S", "4e", 0.5, 0.1681, 0.1542], ["Cl", "4d", 0, 0.1648, 0.2915]], "relaxed_in": "r²SCAN", "starting_structure": "a calculated one from the Alexandria database"}, "ground_state": {"method": "r²SCAN", "program": "dft", "energy_above_hull_meV_per_atom": 46, "magnetic_order": "none"}, "notes_on_the_results": {"notes": ["By Löwdin's projections, Cu1's d orbitals hold 9.82 electrons, and dxy + dx²−y² − (dxz + dyz)/2 − dz² is +0.04, with z along the axis of Vzz; Cu2's d orbitals hold 9.82 electrons, and dxy + dx²−y² − (dxz + dyz)/2 − dz² is −0.04, with z along the axis of Vzz. These counts move charge from anions to cations, so they compare only between sites with like neighbours, and to about 0.03 electron. A positive imbalance makes Vzz more positive, but uneven p orbitals, which aren't counted, often outweigh it.", "Where the asymmetry is near 1, Vzz's sign and axis say little."]}, "run_times": {"this_property": ["r²SCAN single point with electric field gradients (12 atoms, 240 k-points): 40 s on 4 vCPUs (Intel Xeon).", "r²SCAN single point (12 atoms, 240 k-points): 57 s on 4 vCPUs (Intel Xeon).", "Together these used 6.5 vCPU-minutes."]}}